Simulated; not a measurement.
{"series": "X–H + H on an anion → bare X + H₂, in a cell of charge +1 (X is the site's own atom), at the dangling bond that H160 leaves in a stack of Si₃N₄ on the polar faces of Al₀.₂₅Ga₀.₇₅N, and in stacks of the same bonding, by the channel's share of Al", "what_changes": "the channel's share of Al", "about": "These values are gathered from the members' own records, and the series may have further members that aren't given here. A pair of members is compared in the methods that have both. The methods disagree on it if two put it in opposite orders, each by more than any stated margin, and it's otherwise too close to tell if one is within that margin. Signs are counted likewise. A percentage is null where the mean size is within the margin. Agreement between methods doesn't show that they're right.", "quantities": [{"quantity": "the barrier from the start, in eV", "methods_and_checks": [{"for": ["0%: a dangling bond on Ga, backed by three N, with GaN"], "about": "Plane-wave PAW DFT, with waves that fade out about a cutoff of 510 eV and end at 561, the one k-point (¼, ¼, ¼) and 0.01 eV of Gaussian smearing. A learned potential proposed each route, and r²SCAN and HSE06 each relaxed its ends and its elastic band, unless a member's note says otherwise. The other hybrids are single points on HSE06's path, and the other functionals on r²SCAN's. Each member has its own lowest route, so the partner atoms can differ, as well as what the series changes. A route has a start and an end. Each is this route's own local minimum, with the reactants or the products side by side, and their lowest form can lie well under it. A site alone was relaxed once from the clean stack's structure, with no search for lower forms. Against 10 measured activation energies of H₂'s reaction with dangling bonds and of the H's loss, with zero-point terms, HSE06 was 0.35 eV off on average (16% of their size). That missed our marks, but beat predicting no change between like cases. The others' mean misses were: HISS 0.36 eV (17%), r²SCAN 0.39 eV (18%). At the Si and Ge of a channel, its barriers counted from H₂ in the gas were on average 0.33 eV too low (21%), and its energies to free an H atom 0.48 eV too high (18%). Some of the measured barriers count from H₂ dissolved in the oxide, which could move that first error by 0.1 eV (6%) either way. Those are all in Si, SiGe, SiC or SiO₂, and no other material's, passivant's or step's energy was checked. For Si₃N₄ on the polar faces of GaN, the HSE06 barrier for holes from amorphous Si₃N₄ into GaN, at its (0001) face, is 0.10 eV (23%) over the median of 4 laboratories' measurements, which span 1.6 eV. For Si₃N₄ on the polar faces of GaN, the HSE06 barrier for holes from GaN into amorphous Si₃N₄, at its (000-1) face, is 0.51 eV (11% of the latter layer's calculated gap) under the median of 2 laboratories' measurements. At the nitride's K centre (a dangling bond on Si with three N behind it), HSE06 had the neutral's spin on that Si, as measured, at 6 of 6 sites, and the measured negative U at 2 of 6 sites (with no value at 1). The mean of its two levels was 1.22 eV too low (27% of the gap). This is no independent check. "}, {"for": ["25%: a dangling bond on Ga, backed by three N, with Al₀.₂₅Ga₀.₇₅N"], "about": "Plane-wave PAW DFT, with waves that fade out about a cutoff of 510 eV and end at 561, the one k-point (¼, ¼, ¼) and 0.01 eV of Gaussian smearing. A learned potential proposed each route, and r²SCAN and HSE06 each relaxed its ends and its elastic band, unless a member's note says otherwise. The other hybrids are single points on HSE06's path, and the other functionals on r²SCAN's. Each member has its own lowest route, so the partner atoms can differ, as well as what the series changes. A route has a start and an end. Each is this route's own local minimum, with the reactants or the products side by side, and their lowest form can lie well under it. A site alone was relaxed once from the clean stack's structure, with no search for lower forms. Against 10 measured activation energies of H₂'s reaction with dangling bonds and of the H's loss, with zero-point terms, HSE06 was 0.35 eV off on average (16% of their size). That missed our marks, but beat predicting no change between like cases. The others' mean misses were: HISS 0.36 eV (17%), r²SCAN 0.39 eV (18%). At the Si and Ge of a channel, its barriers counted from H₂ in the gas were on average 0.33 eV too low (21%), and its energies to free an H atom 0.48 eV too high (18%). Some of the measured barriers count from H₂ dissolved in the oxide, which could move that first error by 0.1 eV (6%) either way. Those are all in Si, SiGe, SiC or SiO₂, and no other material's, passivant's or step's energy was checked. For Si₃N₄ on the polar faces of Al₀.₂₅Ga₀.₇₅N, the HSE06 barrier for holes from Al₀.₂₅Ga₀.₇₅N into amorphous Si₃N₄, at its (0001) face, is 0.83 eV (19% of the latter layer's calculated gap) under one laboratory's measurement. For Si₃N₄ on the polar faces of Al₀.₂₅Ga₀.₇₅N, the HSE06 barrier for electrons from Al₀.₂₅Ga₀.₇₅N into amorphous Si₃N₄, at its (0001) face, is 0.70 eV (94%) over one laboratory's measurement. At the nitride's K centre (a dangling bond on Si with three N behind it), HSE06 had the neutral's spin on that Si, as measured, at 6 of 6 sites, and the measured negative U at 2 of 6 sites (with no value at 1). The mean of its two levels was 1.22 eV too low (27% of the gap). This is no independent check. "}], "members": [{"member": "0%: a dangling bond on Ga, backed by three N, with GaN", "HSE06": 1.37, "HISS": 1.46, "r²SCAN": 1.32}, {"member": "25%: a dangling bond on Ga, backed by three N, with Al₀.₂₅Ga₀.₇₅N", "HSE06": 1.35, "HISS": 1.45, "r²SCAN": 1.3}], "agreement": {"margin": 0.05, "all methods": {"on_each_member's_sign": {"agree": 2, "disagree": 0}, "on_each_pair's_order": {"agree": 0, "disagree": 0, "too_close_to_tell": 1}}, "HISS against HSE06": {"on_each_member's_sign": {"agree": 2, "disagree": 0}, "on_each_pair's_order": {"agree": 0, "disagree": 0, "too_close_to_tell": 1}, "mean_difference": 0.095, "mean_absolute_difference_as_percent_of_the_mean_size": 7.0, "mean_absolute_difference_in_changes_between_members_as_percent_of_their_mean_size": null}, "r²SCAN against HSE06": {"on_each_member's_sign": {"agree": 2, "disagree": 0}, "on_each_pair's_order": {"agree": 0, "disagree": 0, "too_close_to_tell": 1}, "mean_difference": -0.05, "mean_absolute_difference_as_percent_of_the_mean_size": 3.7, "mean_absolute_difference_in_changes_between_members_as_percent_of_their_mean_size": null}}}, {"quantity": "the reverse barrier, in eV", "methods_and_checks": [{"for": ["0%: a dangling bond on Ga, backed by three N, with GaN"], "about": "Plane-wave PAW DFT, with waves that fade out about a cutoff of 510 eV and end at 561, the one k-point (¼, ¼, ¼) and 0.01 eV of Gaussian smearing. A learned potential proposed each route, and r²SCAN and HSE06 each relaxed its ends and its elastic band, unless a member's note says otherwise. The other hybrids are single points on HSE06's path, and the other functionals on r²SCAN's. Each member has its own lowest route, so the partner atoms can differ, as well as what the series changes. A route has a start and an end. Each is this route's own local minimum, with the reactants or the products side by side, and their lowest form can lie well under it. A site alone was relaxed once from the clean stack's structure, with no search for lower forms. Against 10 measured activation energies of H₂'s reaction with dangling bonds and of the H's loss, with zero-point terms, HSE06 was 0.35 eV off on average (16% of their size). That missed our marks, but beat predicting no change between like cases. The others' mean misses were: HISS 0.36 eV (17%), r²SCAN 0.39 eV (18%). At the Si and Ge of a channel, its barriers counted from H₂ in the gas were on average 0.33 eV too low (21%), and its energies to free an H atom 0.48 eV too high (18%). Some of the measured barriers count from H₂ dissolved in the oxide, which could move that first error by 0.1 eV (6%) either way. Those are all in Si, SiGe, SiC or SiO₂, and no other material's, passivant's or step's energy was checked. For Si₃N₄ on the polar faces of GaN, the HSE06 barrier for holes from amorphous Si₃N₄ into GaN, at its (0001) face, is 0.10 eV (23%) over the median of 4 laboratories' measurements, which span 1.6 eV. For Si₃N₄ on the polar faces of GaN, the HSE06 barrier for holes from GaN into amorphous Si₃N₄, at its (000-1) face, is 0.51 eV (11% of the latter layer's calculated gap) under the median of 2 laboratories' measurements. At the nitride's K centre (a dangling bond on Si with three N behind it), HSE06 had the neutral's spin on that Si, as measured, at 6 of 6 sites, and the measured negative U at 2 of 6 sites (with no value at 1). The mean of its two levels was 1.22 eV too low (27% of the gap). This is no independent check. "}, {"for": ["25%: a dangling bond on Ga, backed by three N, with Al₀.₂₅Ga₀.₇₅N"], "about": "Plane-wave PAW DFT, with waves that fade out about a cutoff of 510 eV and end at 561, the one k-point (¼, ¼, ¼) and 0.01 eV of Gaussian smearing. A learned potential proposed each route, and r²SCAN and HSE06 each relaxed its ends and its elastic band, unless a member's note says otherwise. The other hybrids are single points on HSE06's path, and the other functionals on r²SCAN's. Each member has its own lowest route, so the partner atoms can differ, as well as what the series changes. A route has a start and an end. Each is this route's own local minimum, with the reactants or the products side by side, and their lowest form can lie well under it. A site alone was relaxed once from the clean stack's structure, with no search for lower forms. Against 10 measured activation energies of H₂'s reaction with dangling bonds and of the H's loss, with zero-point terms, HSE06 was 0.35 eV off on average (16% of their size). That missed our marks, but beat predicting no change between like cases. The others' mean misses were: HISS 0.36 eV (17%), r²SCAN 0.39 eV (18%). At the Si and Ge of a channel, its barriers counted from H₂ in the gas were on average 0.33 eV too low (21%), and its energies to free an H atom 0.48 eV too high (18%). Some of the measured barriers count from H₂ dissolved in the oxide, which could move that first error by 0.1 eV (6%) either way. Those are all in Si, SiGe, SiC or SiO₂, and no other material's, passivant's or step's energy was checked. For Si₃N₄ on the polar faces of Al₀.₂₅Ga₀.₇₅N, the HSE06 barrier for holes from Al₀.₂₅Ga₀.₇₅N into amorphous Si₃N₄, at its (0001) face, is 0.83 eV (19% of the latter layer's calculated gap) under one laboratory's measurement. For Si₃N₄ on the polar faces of Al₀.₂₅Ga₀.₇₅N, the HSE06 barrier for electrons from Al₀.₂₅Ga₀.₇₅N into amorphous Si₃N₄, at its (0001) face, is 0.70 eV (94%) over one laboratory's measurement. At the nitride's K centre (a dangling bond on Si with three N behind it), HSE06 had the neutral's spin on that Si, as measured, at 6 of 6 sites, and the measured negative U at 2 of 6 sites (with no value at 1). The mean of its two levels was 1.22 eV too low (27% of the gap). This is no independent check. "}], "members": [{"member": "0%: a dangling bond on Ga, backed by three N, with GaN", "HSE06": 0.36, "HISS": 0.45, "r²SCAN": 0.35}, {"member": "25%: a dangling bond on Ga, backed by three N, with Al₀.₂₅Ga₀.₇₅N", "HSE06": 0.4, "HISS": 0.5, "r²SCAN": 0.39}], "agreement": {"margin": 0.05, "all methods": {"on_each_member's_sign": {"agree": 2, "disagree": 0}, "on_each_pair's_order": {"agree": 0, "disagree": 0, "too_close_to_tell": 1}}, "HISS against HSE06": {"on_each_member's_sign": {"agree": 2, "disagree": 0}, "on_each_pair's_order": {"agree": 0, "disagree": 0, "too_close_to_tell": 1}, "mean_difference": 0.095, "mean_absolute_difference_as_percent_of_the_mean_size": 25.0, "mean_absolute_difference_in_changes_between_members_as_percent_of_their_mean_size": null}, "r²SCAN against HSE06": {"on_each_member's_sign": {"agree": 2, "disagree": 0}, "on_each_pair's_order": {"agree": 0, "disagree": 0, "too_close_to_tell": 1}, "mean_difference": -0.01, "mean_absolute_difference_as_percent_of_the_mean_size": 2.6, "mean_absolute_difference_in_changes_between_members_as_percent_of_their_mean_size": null}}}, {"quantity": "the reaction energy, in eV", "methods_and_checks": [{"for": ["0%: a dangling bond on Ga, backed by three N, with GaN"], "about": "Plane-wave PAW DFT, with waves that fade out about a cutoff of 510 eV and end at 561, the one k-point (¼, ¼, ¼) and 0.01 eV of Gaussian smearing. A learned potential proposed each route, and r²SCAN and HSE06 each relaxed its ends and its elastic band, unless a member's note says otherwise. The other hybrids are single points on HSE06's path, and the other functionals on r²SCAN's. Each member has its own lowest route, so the partner atoms can differ, as well as what the series changes. A route has a start and an end. Each is this route's own local minimum, with the reactants or the products side by side, and their lowest form can lie well under it. A site alone was relaxed once from the clean stack's structure, with no search for lower forms. Against 10 measured activation energies of H₂'s reaction with dangling bonds and of the H's loss, with zero-point terms, HSE06 was 0.35 eV off on average (16% of their size). That missed our marks, but beat predicting no change between like cases. The others' mean misses were: HISS 0.36 eV (17%), r²SCAN 0.39 eV (18%). At the Si and Ge of a channel, its barriers counted from H₂ in the gas were on average 0.33 eV too low (21%), and its energies to free an H atom 0.48 eV too high (18%). Some of the measured barriers count from H₂ dissolved in the oxide, which could move that first error by 0.1 eV (6%) either way. Those are all in Si, SiGe, SiC or SiO₂, and no other material's, passivant's or step's energy was checked. For Si₃N₄ on the polar faces of GaN, the HSE06 barrier for holes from amorphous Si₃N₄ into GaN, at its (0001) face, is 0.10 eV (23%) over the median of 4 laboratories' measurements, which span 1.6 eV. For Si₃N₄ on the polar faces of GaN, the HSE06 barrier for holes from GaN into amorphous Si₃N₄, at its (000-1) face, is 0.51 eV (11% of the latter layer's calculated gap) under the median of 2 laboratories' measurements. At the nitride's K centre (a dangling bond on Si with three N behind it), HSE06 had the neutral's spin on that Si, as measured, at 6 of 6 sites, and the measured negative U at 2 of 6 sites (with no value at 1). The mean of its two levels was 1.22 eV too low (27% of the gap). This is no independent check. "}, {"for": ["25%: a dangling bond on Ga, backed by three N, with Al₀.₂₅Ga₀.₇₅N"], "about": "Plane-wave PAW DFT, with waves that fade out about a cutoff of 510 eV and end at 561, the one k-point (¼, ¼, ¼) and 0.01 eV of Gaussian smearing. A learned potential proposed each route, and r²SCAN and HSE06 each relaxed its ends and its elastic band, unless a member's note says otherwise. The other hybrids are single points on HSE06's path, and the other functionals on r²SCAN's. Each member has its own lowest route, so the partner atoms can differ, as well as what the series changes. A route has a start and an end. Each is this route's own local minimum, with the reactants or the products side by side, and their lowest form can lie well under it. A site alone was relaxed once from the clean stack's structure, with no search for lower forms. Against 10 measured activation energies of H₂'s reaction with dangling bonds and of the H's loss, with zero-point terms, HSE06 was 0.35 eV off on average (16% of their size). That missed our marks, but beat predicting no change between like cases. The others' mean misses were: HISS 0.36 eV (17%), r²SCAN 0.39 eV (18%). At the Si and Ge of a channel, its barriers counted from H₂ in the gas were on average 0.33 eV too low (21%), and its energies to free an H atom 0.48 eV too high (18%). Some of the measured barriers count from H₂ dissolved in the oxide, which could move that first error by 0.1 eV (6%) either way. Those are all in Si, SiGe, SiC or SiO₂, and no other material's, passivant's or step's energy was checked. For Si₃N₄ on the polar faces of Al₀.₂₅Ga₀.₇₅N, the HSE06 barrier for holes from Al₀.₂₅Ga₀.₇₅N into amorphous Si₃N₄, at its (0001) face, is 0.83 eV (19% of the latter layer's calculated gap) under one laboratory's measurement. For Si₃N₄ on the polar faces of Al₀.₂₅Ga₀.₇₅N, the HSE06 barrier for electrons from Al₀.₂₅Ga₀.₇₅N into amorphous Si₃N₄, at its (0001) face, is 0.70 eV (94%) over one laboratory's measurement. At the nitride's K centre (a dangling bond on Si with three N behind it), HSE06 had the neutral's spin on that Si, as measured, at 6 of 6 sites, and the measured negative U at 2 of 6 sites (with no value at 1). The mean of its two levels was 1.22 eV too low (27% of the gap). This is no independent check. "}], "members": [{"member": "0%: a dangling bond on Ga, backed by three N, with GaN", "HSE06": 1.0, "HISS": 1.01, "r²SCAN": 0.98}, {"member": "25%: a dangling bond on Ga, backed by three N, with Al₀.₂₅Ga₀.₇₅N", "HSE06": 0.94, "HISS": 0.96, "r²SCAN": 0.92}], "agreement": {"margin": 0.05, "all methods": {"on_each_member's_sign": {"agree": 2, "disagree": 0}, "on_each_pair's_order": {"agree": 0, "disagree": 0, "too_close_to_tell": 1}}, "HISS against HSE06": {"on_each_member's_sign": {"agree": 2, "disagree": 0}, "on_each_pair's_order": {"agree": 0, "disagree": 0, "too_close_to_tell": 1}, "mean_difference": 0.015, "mean_absolute_difference_as_percent_of_the_mean_size": 1.5, "mean_absolute_difference_in_changes_between_members_as_percent_of_their_mean_size": 16.7}, "r²SCAN against HSE06": {"on_each_member's_sign": {"agree": 2, "disagree": 0}, "on_each_pair's_order": {"agree": 1, "disagree": 0}, "mean_difference": -0.02, "mean_absolute_difference_as_percent_of_the_mean_size": 2.1, "mean_absolute_difference_in_changes_between_members_as_percent_of_their_mean_size": 0.0}}}]}